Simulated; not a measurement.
{"layers_of": "IrCp", "formula": "IrC5H5", "series": "Only the coverage changes.", "abbreviations": {"Cp": "cyclopentadienyl, C5H5"}, "face": "Ir(100)", "about": "Part of a network of reactions for the thermal atomic layer deposition of Ir on itself. The slab was cut from the crystal at rev-vdW-DF2's lattice (a = 3.859 Å), and is 7.7 Å thick, with its lowest 60% of atoms held. In rev-vdW-DF2 its surface energy is 22% above that of the lowest face that was tried, (111). In rev-vdW-DF2's tests of this slab with Cl, CO and an adatom, a finer k-mesh than the energies' moved an energy of adsorption by up to 0.009 eV (0.5%), a wider cell (where the site was the same) by 0.02 eV (0.9%), and more held layers by 0.06 eV (3.3%), where the percentages are of those energies' mean size. This face is as it was cut. A real clean Ir(100) takes on a denser, nearly hexagonal top layer, which many adsorbates undo, and which wasn't calculated.", "method": "Plane-wave PAW DFT in our DFT code. rev-vdW-DF2 made the structures and vibrations, from starts that learned potentials proposed, and r²SCAN+rVV10, optB88-vdW and RPBE are single points on those structures. optB88-vdW is close kin to rev-vdW-DF2, so their agreement shows little. RPBE has no dispersion, so it binds large fragments too weakly, to the slab and to each other. A star marks what is adsorbed. Energies are electronic, with no zero-point energy unless they say so. PET-MAD ran with D3 dispersion. The slab is Ir125, with its lowest 75 atoms held, in a cell of 1.86 nm² by 27.5 Å, with a dipole correction. Its k-mesh is 2×2 shifted for structures and 3×3 shifted for energies, which are extrapolated from a Gaussian smearing of 0.2 eV. Each energy had a search for lower electronic states. rev-vdW-DF2's also tested for a magnet, and the other methods have spin only where it found one. Each layer is the lowest that was found with every copy whole and touching the slab, and with no atom of the slab over about 1.8 Å from its site. It has to repeat with the cell, so an order that doesn't fit is missed. Copies may not come within bonding distance, of about 1.25 single bonds, except by metal, Si or B atoms, or as bare P. Nothing here tests a layer against breaking up, or against a compound of the film. The cell holds only a few copies, and some counts can't pack evenly in it. So where the binding jumps, and by how much, depends on the cell as well as on the ligand. ", "known_errors": ["Against 9 binding energies of H, O and small molecules on Ru, Rh and Ir, derived from measurements, the mean absolute error was 0.33 eV (29% of the mean size) in rev-vdW-DF2, 0.49 (43%) in r²SCAN+rVV10, 0.33 (29%) in optB88-vdW and 0.29 (25%) in RPBE. In rev-vdW-DF2, all of them were too strong. RPBE's error is mostly that of NH₃ and two alkanes, which it binds too weakly or not at all. In rev-vdW-DF2, 7 differences between them of over 0.2 eV (0.61 on average) were 25% off, and 100% had the right sign. So rev-vdW-DF2 missed our pass mark (0.2 eV and 25%, with differences under 50% off and 85% right in sign). Trends between faces are barely tested. No measured case had a halogen, a precursor or a large ligand, or was on Mo or a compound.", "Against the 7 densest layers seen in vacuum on Ru and Rh, the mean absolute error was 0.10 of a layer (17% of the mean size) in rev-vdW-DF2, 0.14 (23%) in r²SCAN+rVV10, 0.10 (17%) in optB88-vdW and 0.08 (14%) in RPBE. Ours end where one more molecule binds by under 30 kT, partly at assumed temperatures, and Cl's and Br's were 56% and 31% too dense in rev-vdW-DF2, though slow sticking may limit the measured ones. Against 2 measured falls of binding with coverage on Ru, the mean absolute error was 0.18 eV (41% of the mean size) in rev-vdW-DF2, 0.15 (34%) in r²SCAN+rVV10, 0.18 (40%) in optB88-vdW and 0.07 (16%) in RPBE. So rev-vdW-DF2 met our pass mark (20% in the layers, and 0.2 eV and 50% in the falls). No measured case was of a large ligand, or on Mo or a compound.", "For 42 random fragments and faces, a search twice as long from another seed differed by 0.010 eV a copy on average over 216 counts (4% of their mean change with coverage), and 0.24 at worst, where no atom of the slab had moved by over 0.8 Å. Where one had, it was 0.037 eV a copy on average over 69 counts (11% of their mean change with coverage), and 0.23 at worst.", "In 54 random cases with no spin in the narrower cells, VASP's r²SCAN+rVV10 gave the changes in a copy's mean energy with coverage within 0.011 eV of this program's on average (2.4% of their mean size), and 0.05 eV at worst."], "search": "At each count the learned potential PET-MAD began 48 to 96 relaxations, of ordered and random arrangements and of changes to the lowest. Another learned potential also ranked the lowest, with short anneals. DFT relaxed up to 4 of each count, and a lower one may exist.", "reaction": "Ir(solid) + 5 CH4(g) → Ir(Cp)* + 7.5 H2(g)", "how_to_read": "A further copy's energy is the mean for those added since the row before. Structures have z from the clean slab's highest atom, and leave out H. Distances between copies leave out H.", "clean_face_in_rev-vdW-DF2": {"sides_Å": [[13.64, 0.0], [0.0, 13.64]], "repeats_of_its_smallest_cell": 25, "work_function_eV": 5.81, "highest_atoms_Å": "Ir 1.36 1.36 -1.82; Ir 1.36 4.09 -1.82; Ir 1.36 6.82 -1.82; Ir 1.36 9.55 -1.82; Ir 1.36 12.28 -1.82; Ir 4.09 1.36 -1.82; Ir 4.09 4.09 -1.82; Ir 4.09 6.82 -1.82; Ir 4.09 9.55 -1.82; Ir 4.09 12.28 -1.82; Ir 6.82 1.36 -1.82; Ir 6.82 4.09 -1.82; Ir 6.82 6.82 -1.82; Ir 6.82 9.55 -1.82; Ir 6.82 12.28 -1.82; Ir 9.55 1.36 -1.82; Ir 9.55 4.09 -1.82; Ir 9.55 6.82 -1.82; Ir 9.55 9.55 -1.82; Ir 9.55 12.28 -1.82; Ir 12.28 1.36 -1.82; Ir 12.28 4.09 -1.82; Ir 12.28 6.82 -1.82; Ir 12.28 9.55 -1.82; Ir 12.28 12.28 -1.82; Ir 0.00 0.00 0.00; Ir 0.00 2.73 0.00; Ir 0.00 5.46 0.00; Ir 0.00 8.19 0.00; Ir 0.00 10.91 0.00; Ir 2.73 0.00 0.00; Ir 2.73 2.73 0.00; Ir 2.73 5.46 0.00; Ir 2.73 8.19 0.00; Ir 2.73 10.91 0.00; Ir 5.46 0.00 0.00; Ir 5.46 2.73 0.00; Ir 5.46 5.46 0.00; Ir 5.46 8.19 0.00; Ir 5.46 10.91 0.00; Ir 8.19 0.00 0.00; Ir 8.19 2.73 0.00; Ir 8.19 5.46 0.00; Ir 8.19 8.19 0.00; Ir 8.19 10.91 0.00; Ir 10.91 0.00 0.00; Ir 10.91 2.73 0.00; Ir 10.91 5.46 0.00; Ir 10.91 8.19 0.00; Ir 10.91 10.91 0.00"}, "layers": [{"copies": 1, "per_nm²": 0.5, "each_further_copy_eV": {"rev-vdW-DF2": 3.85, "r²SCAN+rVV10": 4.27, "optB88-vdW": 3.84, "RPBE": 5.01, "range": "1.17 eV, 28% of their mean size (0.43 eV without RPBE)", "signs": "agree"}, "in_rev-vdW-DF2": {"copies_by_their_bonds": {"Ir to 4 Ir": 1}, "bonds_to_the_slab_Å": {"Ir–Ir": "2.60 to 2.62"}, "mean_bader_charge_e": 0.31, "work_function_eV": 5.01, "largest_move_of_a_slab_atom_Å": 0.05, "structure_Å": "Ir 6.82 4.10 1.80; C 7.66 3.17 3.67; C 7.96 4.57 3.66; C 6.72 5.29 3.65; C 5.65 4.32 3.66; C 6.24 3.01 3.67"}}, {"copies": 2, "per_nm²": 1.1, "each_further_copy_eV": {"rev-vdW-DF2": 3.99, "r²SCAN+rVV10": 4.41, "optB88-vdW": 3.97, "RPBE": 5.16, "range": "1.19 eV, 27% of their mean size (0.44 eV without RPBE)", "signs": "agree"}, "mean_of_all_copies_eV": {"rev-vdW-DF2": 3.92, "r²SCAN+rVV10": 4.34, "optB88-vdW": 3.9, "RPBE": 5.09}, "in_rev-vdW-DF2": {"copies_by_their_bonds": {"Ir to 4 Ir": 2}, "bonds_to_the_slab_Å": {"Ir–Ir": "2.60 to 2.63"}, "to_the_nearest_other_copy_Å": "5.58", "mean_bader_charge_e": 0.25, "work_function_eV": 4.47, "largest_move_of_a_slab_atom_Å": 0.05, "structure_Å": "Ir 1.37 4.08 1.80; C 1.42 2.91 3.66; C 2.55 3.80 3.65; C 2.05 5.15 3.66; C 0.62 5.09 3.67; C 0.22 3.72 3.66; Ir 9.54 12.29 1.80; C 10.65 12.80 3.67; C 10.43 11.38 3.67; C 9.01 11.15 3.65; C 8.35 12.43 3.65; C 9.37 13.45 3.66"}}, {"copies": 3, "per_nm²": 1.6, "each_further_copy_eV": {"rev-vdW-DF2": 4.08, "r²SCAN+rVV10": 4.51, "optB88-vdW": 4.04, "RPBE": 5.36, "range": "1.32 eV, 29% of their mean size (0.47 eV without RPBE)", "signs": "agree"}, "mean_of_all_copies_eV": {"rev-vdW-DF2": 3.97, "r²SCAN+rVV10": 4.4, "optB88-vdW": 3.95, "RPBE": 5.18}, "in_rev-vdW-DF2": {"copies_by_their_bonds": {"Ir to 4 Ir": 3}, "bonds_to_the_slab_Å": {"Ir–Ir": "2.60 to 2.63"}, "to_the_nearest_other_copy_Å": "4.00 to 4.09", "mean_bader_charge_e": 0.19, "work_function_eV": 4.18, "largest_move_of_a_slab_atom_Å": 0.05, "structure_Å": "Ir 1.36 12.29 1.80; C 0.66 11.25 3.67; C 0.21 12.61 3.66; C 1.36 13.47 3.66; C 2.53 12.63 3.65; C 2.10 11.26 3.67; Ir 9.54 9.53 1.80; C 10.64 9.09 3.68; C 9.42 8.33 3.64; C 8.32 9.25 3.63; C 8.86 10.58 3.67; C 10.29 10.48 3.70; Ir 4.09 4.09 1.80; C 3.68 5.27 3.64; C 2.92 4.05 3.67; C 3.86 2.95 3.68; C 5.19 3.50 3.67; C 5.07 4.93 3.65"}}, {"copies": 4, "per_nm²": 2.1, "each_further_copy_eV": {"rev-vdW-DF2": 4.11, "r²SCAN+rVV10": 4.55, "optB88-vdW": 4.04, "RPBE": 5.52, "range": "1.48 eV, 32% of their mean size (0.51 eV without RPBE)", "signs": "agree"}, "mean_of_all_copies_eV": {"rev-vdW-DF2": 4.01, "r²SCAN+rVV10": 4.43, "optB88-vdW": 3.97, "RPBE": 5.26}, "in_rev-vdW-DF2": {"copies_by_their_bonds": {"Ir to 4 Ir": 4}, "bonds_to_the_slab_Å": {"Ir–Ir": "2.61 to 2.63"}, "to_the_nearest_other_copy_Å": "4.00 to 4.02", "mean_bader_charge_e": 0.14, "work_function_eV": 4.02, "largest_move_of_a_slab_atom_Å": 0.05, "structure_Å": "Ir 12.30 12.28 1.80; C 12.61 11.14 3.67; C 13.51 12.27 3.64; C 12.71 13.47 3.64; C 11.33 13.08 3.68; C 11.27 11.65 3.70; Ir 4.07 9.55 1.80; C 3.66 8.36 3.64; C 5.04 8.74 3.68; C 5.11 10.17 3.70; C 3.77 10.68 3.68; C 2.87 9.56 3.64; Ir 6.82 1.39 1.80; C 7.41 0.36 3.71; C 7.95 1.69 3.68; C 6.84 2.61 3.63; C 5.63 1.84 3.63; C 5.98 0.45 3.68; Ir 9.56 6.80 1.80; C 10.76 6.36 3.63; C 9.55 5.58 3.63; C 8.43 6.49 3.68; C 8.96 7.83 3.71; C 10.39 7.75 3.68"}}, {"copies": 5, "per_nm²": 2.7, "each_further_copy_eV": {"rev-vdW-DF2": 4.29, "r²SCAN+rVV10": 4.72, "optB88-vdW": 4.22, "RPBE": 5.79, "range": "1.57 eV, 33% of their mean size (0.50 eV without RPBE)", "signs": "agree"}, "mean_of_all_copies_eV": {"rev-vdW-DF2": 4.06, "r²SCAN+rVV10": 4.49, "optB88-vdW": 4.02, "RPBE": 5.37}, "in_rev-vdW-DF2": {"copies_by_their_bonds": {"Ir to 4 Ir": 5}, "bonds_to_the_slab_Å": {"Ir–Ir": "2.61 to 2.64"}, "to_the_nearest_other_copy_Å": "3.66 to 4.05", "mean_bader_charge_e": 0.1, "work_function_eV": 3.9, "largest_move_of_a_slab_atom_Å": 0.05, "structure_Å": "Ir 4.07 4.10 1.81; C 3.06 3.12 3.57; C 4.48 2.92 3.66; C 5.10 4.21 3.76; C 4.06 5.21 3.72; C 2.80 4.52 3.60; Ir 1.38 12.26 1.81; C 1.45 11.01 3.62; C 2.64 11.82 3.59; C 2.24 13.19 3.68; C 0.82 13.25 3.76; C 0.32 11.90 3.72; Ir 12.30 6.84 1.81; C 12.76 5.76 3.69; C 13.58 6.94 3.60; C 12.70 8.08 3.61; C 11.35 7.60 3.71; C 11.39 6.17 3.77; Ir 9.54 1.37 1.80; C 10.56 0.68 3.69; C 10.55 2.11 3.68; C 9.18 2.55 3.65; C 8.34 1.38 3.65; C 9.20 0.22 3.67; Ir 6.81 9.53 1.80; C 6.36 8.23 3.56; C 7.76 8.50 3.57; C 7.95 9.92 3.70; C 6.65 10.53 3.77; C 5.66 9.48 3.68"}}, {"copies": 6, "per_nm²": 3.2, "each_further_copy_eV": {"rev-vdW-DF2": 5.65, "r²SCAN+rVV10": 6.01, "optB88-vdW": 5.55, "RPBE": 8.1, "range": "2.55 eV, 40% of their mean size (0.46 eV without RPBE)", "signs": "agree"}, "mean_of_all_copies_eV": {"rev-vdW-DF2": 4.33, "r²SCAN+rVV10": 4.74, "optB88-vdW": 4.28, "RPBE": 5.82}, "in_rev-vdW-DF2": {"copies_by_their_bonds": {"Ir to 4 Ir": 6}, "bonds_to_the_slab_Å": {"Ir–Ir": "2.59 to 2.69"}, "to_the_nearest_other_copy_Å": "3.19 to 3.36", "mean_bader_charge_e": 0.08, "work_function_eV": 3.81, "largest_move_of_a_slab_atom_Å": 0.19, "structure_Å": "Ir 12.44 1.28 1.85; C 12.14 0.19 3.87; C 12.12 1.58 4.16; C 13.35 2.16 3.71; C 14.16 1.10 3.17; C 13.40 -0.13 3.27; Ir 4.04 4.17 1.84; C 2.63 4.75 3.43; C 3.71 5.70 3.37; C 4.91 5.01 3.75; C 4.58 3.65 4.03; C 3.17 3.49 3.85; Ir 9.48 9.57 1.82; C 7.98 9.78 3.40; C 8.76 11.00 3.35; C 10.10 10.66 3.71; C 10.16 9.26 3.99; C 8.85 8.72 3.81; Ir 4.20 12.38 1.85; C 5.53 13.49 3.30; C 4.18 13.99 3.33; C 3.32 12.94 3.81; C 4.14 11.78 4.03; C 5.49 12.13 3.73; Ir 1.27 9.45 1.84; C 1.27 10.18 3.97; C -0.08 9.87 3.61; C -0.16 8.48 3.28; C 1.15 7.93 3.44; C 2.04 8.97 3.87; Ir 9.50 4.15 1.80; C 10.39 4.23 3.82; C 9.80 5.51 3.54; C 8.39 5.32 3.35; C 8.10 3.92 3.51; C 9.33 3.24 3.80"}}, {"copies": 7, "per_nm²": 3.8, "each_further_copy_eV": {"rev-vdW-DF2": 5.95, "r²SCAN+rVV10": 6.57, "optB88-vdW": 5.8, "RPBE": 8.05, "range": "2.25 eV, 34% of their mean size (0.77 eV without RPBE)", "signs": "agree"}, "mean_of_all_copies_eV": {"rev-vdW-DF2": 4.56, "r²SCAN+rVV10": 5.0, "optB88-vdW": 4.49, "RPBE": 6.14}, "in_rev-vdW-DF2": {"copies_by_their_bonds": {"Ir to 4 Ir": 7}, "bonds_to_the_slab_Å": {"Ir–Ir": "2.57 to 2.79"}, "to_the_nearest_other_copy_Å": "2.69 to 3.46", "contacts_of_bonding_length_between_copies": {"Ir–Ir": 2}, "mean_bader_charge_e": 0.04, "work_function_eV": 3.76, "largest_move_of_a_slab_atom_Å": 0.19, "structure_Å": "Ir 6.89 4.12 1.76; C 7.53 5.09 4.64; C 8.20 4.65 3.43; C 8.49 3.24 3.62; C 7.98 2.86 4.86; C 7.40 4.00 5.49; Ir 12.21 6.73 1.84; C 12.18 7.54 3.89; C 11.04 6.68 3.75; C 11.51 5.35 3.49; C 12.93 5.37 3.48; C 13.36 6.72 3.72; Ir 12.29 1.29 1.84; C 11.19 0.46 3.61; C 12.37 -0.31 3.32; C 13.51 0.55 3.54; C 13.03 1.83 3.95; C 11.60 1.78 3.99; Ir 6.73 12.28 1.93; C 5.39 13.22 3.52; C 6.24 12.27 4.13; C 7.61 12.69 3.95; C 7.58 13.90 3.20; C 6.21 14.24 2.94; Ir 4.14 4.05 1.90; C 4.09 4.87 4.00; C 2.78 4.94 3.45; C 2.36 3.60 3.14; C 3.40 2.70 3.54; C 4.48 3.48 4.05; Ir 6.89 9.59 1.94; C 8.41 8.79 3.41; C 7.72 7.70 2.79; C 6.33 7.78 3.14; C 6.15 8.90 4.00; C 7.44 9.52 4.16; Ir 1.51 9.70 1.88; C 3.15 10.27 3.20; C 2.14 11.30 3.24; C 0.98 10.76 3.87; C 1.26 9.41 4.23; C 2.58 9.09 3.80"}}, {"copies": 8, "per_nm²": 4.3, "each_further_copy_eV": {"rev-vdW-DF2": 6.73, "r²SCAN+rVV10": 7.17, "optB88-vdW": 6.76, "RPBE": 9.6, "range": "2.87 eV, 38% of their mean size (0.44 eV without RPBE)", "signs": "agree"}, "mean_of_all_copies_eV": {"rev-vdW-DF2": 4.83, "r²SCAN+rVV10": 5.27, "optB88-vdW": 4.78, "RPBE": 6.57}, "in_rev-vdW-DF2": {"copies_by_their_bonds": {"Ir to 4 Ir": 7, "C to 1 Ir; Ir to 4 Ir": 1}, "bonds_to_the_slab_Å": {"C–Ir": "2.17", "Ir–Ir": "2.55 to 2.81"}, "to_the_nearest_other_copy_Å": "2.66 to 2.90", "contacts_of_bonding_length_between_copies": {"Ir–Ir": 4}, "mean_bader_charge_e": 0.01, "work_function_eV": 3.68, "largest_move_of_a_slab_atom_Å": 0.18, "structure_Å": "Ir 6.90 4.11 1.74; C 7.68 5.05 4.64; C 8.25 4.51 3.41; C 8.51 3.10 3.68; C 8.07 2.82 4.97; C 7.58 4.02 5.56; Ir 12.21 6.82 1.92; C 12.22 7.16 4.17; C 11.11 6.30 3.85; C 11.63 5.13 3.23; C 13.06 5.26 3.16; C 13.43 6.50 3.76; Ir 12.42 1.40 1.93; C 12.88 2.40 3.94; C 11.64 1.71 4.10; C 11.89 0.32 3.92; C 13.28 0.17 3.61; C 13.89 1.45 3.62; Ir 6.65 12.27 1.95; C 5.30 13.57 3.17; C 5.61 12.43 3.96; C 7.02 12.45 4.22; C 7.59 13.58 3.59; C 6.53 14.28 2.93; Ir 4.16 4.07 1.91; C 4.35 4.97 3.97; C 3.00 5.10 3.52; C 2.49 3.78 3.30; C 3.51 2.83 3.67; C 4.66 3.57 4.06; Ir 6.80 9.53 1.95; C 8.08 8.26 3.33; C 7.04 7.46 2.76; C 5.78 7.95 3.21; C 6.03 9.06 4.07; C 7.45 9.23 4.15; Ir 1.40 9.67 1.96; C 2.49 11.13 3.26; C 1.34 10.75 4.00; C 1.42 9.34 4.27; C 2.63 8.85 3.71; C 3.28 9.95 3.05; Ir 12.31 9.48 1.78; C 11.89 10.41 3.74; C 12.00 11.35 2.65; C 10.64 11.69 2.16; C 9.76 10.99 3.10; C 10.47 10.26 4.01"}}, {"copies": 9, "per_nm²": 4.8, "each_further_copy_eV": {"rev-vdW-DF2": 6.96, "r²SCAN+rVV10": 7.84, "optB88-vdW": 6.67, "RPBE": 8.58, "range": "1.91 eV, 25% of their mean size (1.17 eV without RPBE)", "signs": "agree"}, "mean_of_all_copies_eV": {"rev-vdW-DF2": 5.07, "r²SCAN+rVV10": 5.56, "optB88-vdW": 4.99, "RPBE": 6.8}, "in_rev-vdW-DF2": {"copies_by_their_bonds": {"Ir to 4 Ir": 8, "C to 1 Ir; Ir to 4 Ir": 1}, "bonds_to_the_slab_Å": {"C–Ir": "2.15", "Ir–Ir": "2.56 to 2.85"}, "to_the_nearest_other_copy_Å": "2.71 to 2.77", "contacts_of_bonding_length_between_copies": {"Ir–Ir": 5}, "mean_bader_charge_e": -0.01, "work_function_eV": 3.98, "largest_move_of_a_slab_atom_Å": 0.16, "structure_Å": "Ir 6.88 4.07 1.78; C 7.73 5.30 4.87; C 8.23 4.98 3.60; C 8.19 3.53 3.46; C 7.62 3.03 4.70; C 7.37 4.10 5.54; Ir 12.28 6.78 1.98; C 12.38 6.91 4.26; C 11.10 6.41 3.86; C 11.31 5.18 3.17; C 12.73 4.93 3.13; C 13.38 5.98 3.85; Ir 12.23 1.40 1.78; C 11.49 1.70 3.80; C 11.06 0.42 4.41; C 11.56 0.34 5.68; C 12.30 1.55 5.97; C 12.27 2.35 4.87; Ir 6.81 12.25 1.93; C 5.79 13.04 3.81; C 6.66 11.97 4.16; C 8.01 12.36 3.82; C 7.95 13.66 3.24; C 6.57 14.07 3.20; Ir 4.17 4.26 1.93; C 4.60 5.11 3.96; C 3.90 6.07 3.17; C 2.61 5.53 2.85; C 2.52 4.23 3.44; C 3.74 3.97 4.15; Ir 6.78 9.48 1.80; C 7.96 8.31 3.52; C 6.59 7.90 3.34; C 5.88 8.33 4.52; C 6.78 8.94 5.39; C 8.06 8.96 4.78; Ir 1.45 9.55 1.82; C 3.25 10.54 4.06; C 2.34 10.50 5.12; C 1.56 9.34 4.99; C 2.00 8.62 3.83; C 3.09 9.37 3.25; Ir 12.39 9.51 1.95; C 12.38 10.79 3.78; C 12.12 11.66 2.68; C 10.74 11.48 2.16; C 10.39 10.19 2.79; C 11.28 9.87 3.85; Ir 1.27 1.10 1.95; C 2.80 -0.26 2.82; C 2.95 1.03 3.43; C 1.76 1.32 4.17; C 0.85 0.22 3.97; C 1.50 -0.75 3.15"}}, {"copies": 10, "per_nm²": 5.4, "each_further_copy_eV": {"rev-vdW-DF2": 12.48, "r²SCAN+rVV10": 13.36, "optB88-vdW": 11.96, "RPBE": 14.03, "range": "2.07 eV, 16% of their mean size (1.40 eV without RPBE)", "signs": "agree"}, "mean_of_all_copies_eV": {"rev-vdW-DF2": 5.81, "r²SCAN+rVV10": 6.34, "optB88-vdW": 5.68, "RPBE": 7.52}, "in_rev-vdW-DF2": {"copies_by_their_bonds": {"Ir to 4 Ir": 10}, "bonds_to_the_slab_Å": {"Ir–Ir": "2.48 to 2.72"}, "to_the_nearest_other_copy_Å": "2.20 to 2.93", "contacts_of_bonding_length_between_copies": {"C–Ir": 5, "H–Ir": 1}, "mean_bader_charge_e": -0.01, "work_function_eV": 3.89, "largest_move_of_a_slab_atom_Å": 0.17, "structure_Å": "Ir 9.61 7.03 1.92; C 10.68 8.26 3.45; C 9.36 8.76 3.23; C 8.45 7.74 3.67; C 9.22 6.67 4.23; C 10.59 6.96 4.03; Ir 4.11 1.50 1.92; C 5.53 2.24 3.37; C 4.40 3.14 3.29; C 3.28 2.43 3.84; C 3.74 1.17 4.33; C 5.11 1.03 3.98; Ir 12.25 9.63 1.80; C 13.54 10.32 3.46; C 12.45 11.27 3.34; C 11.66 11.14 4.52; C 12.24 10.17 5.36; C 13.38 9.66 4.73; Ir 6.84 4.19 1.69; C 7.12 4.77 3.64; C 6.13 5.60 4.33; C 6.03 5.16 5.63; C 6.97 4.07 5.83; C 7.63 3.84 4.66; Ir 1.34 12.35 1.71; C 1.57 12.98 3.63; C 0.62 13.92 4.23; C 0.46 13.59 5.54; C 1.31 12.45 5.85; C 1.97 12.08 4.72; Ir 4.11 9.45 1.85; C 5.76 9.35 4.63; C 5.72 9.85 3.29; C 5.42 11.32 3.41; C 5.22 11.55 4.81; C 5.45 10.37 5.53; Ir -1.35 4.04 1.84; C 0.30 3.87 4.62; C 0.29 4.34 3.27; C 0.11 5.84 3.37; C -0.01 6.11 4.77; C 0.11 4.93 5.50; Ir 6.84 12.19 1.85; C 8.43 11.77 4.53; C 8.54 12.34 3.21; C 8.41 13.82 3.40; C 8.18 14.02 4.79; C 8.21 12.79 5.46; Ir 1.39 6.74 1.83; C 3.10 6.30 4.46; C 3.10 6.89 3.15; C 2.94 8.37 3.37; C 2.84 8.54 4.79; C 2.94 7.30 5.43; Ir 9.55 1.29 1.84; C 11.20 1.30 4.60; C 11.10 1.80 3.26; C 10.92 3.29 3.39; C 10.88 3.54 4.80; C 11.06 2.34 5.51"}}], "denser_layers": "The search stopped once further copies bound over 3.5 eV more weakly than a lone one on PET-MAD. Beyond 9 in the cell further copies bind over 3.5 eV more weakly than a lone one in rev-vdW-DF2, so those rows are forced packings. A real layer may saturate well before that.", "whether_the_methods_agree_on_further_copies": {"margin_eV": 0.05, "on_each_member's_sign": {"agree": 10, "disagree": 0}, "on_each_pair's_order": {"agree": 42, "disagree": 2, "too_close_to_tell": 1}}, "run_times": ["a search for a fragment's layers with the learned potential PET-MAD (246 atoms): 7,526 s on 16 vCPUs (AMD EPYC).", "anneals by molecular dynamics, and relaxations with a learned potential, and not DFT, 10 runs (136 to 235 atoms): 111 to 153 s each on one shared H100.", "relaxations with a learned potential, and not DFT, 10 runs (136 to 235 atoms): 1 to 4 s each on one shared H100.", "rev-vdW-DF2 relaxation of a slab in our DFT code, 35 runs (125 to 224 atoms): 144 to 3,952 s each on 16 vCPUs (AMD EPYC, Intel Xeon).", "a run of our DFT code that needed more memory, 7 runs (125 to 191 atoms): 245 to 450 s each on 16 vCPUs (AMD EPYC, Intel Xeon).", "rev-vdW-DF2 single point on a slab in our DFT code, with a search for lower electronic states, 11 runs (125 to 235 atoms): 458 to 1,869 s each on 32 vCPUs (AMD EPYC, Intel Xeon).", "r²SCAN+rVV10 single point on a slab in our DFT code, with a search for lower electronic states, 7 runs (125 to 191 atoms): 524 to 3,699 s each on 16 vCPUs (AMD EPYC, Intel Xeon).", "optB88-vdW single point on a slab in our DFT code, with a search for lower electronic states, 7 runs (125 to 191 atoms): 178 to 579 s each on 16 vCPUs (AMD EPYC, Intel Xeon).", "RPBE single point on a slab in our DFT code, with a search for lower electronic states, 7 runs (125 to 191 atoms): 165 to 528 s each on 16 vCPUs (AMD EPYC, Intel Xeon).", "rev-vdW-DF2 single point on a slab in our DFT code, with a search for lower electronic states (125 atoms): 92 s on 16 vCPUs (AMD EPYC).", "r²SCAN+rVV10 single point on a slab in our DFT code, with a search for lower electronic states, 4 runs (202 to 235 atoms): 325 to 1,036 s each on 32 vCPUs (AMD EPYC, Intel Xeon).", "optB88-vdW single point on a slab in our DFT code, with a search for lower electronic states, 4 runs (202 to 235 atoms): 169 to 474 s each on 32 vCPUs (AMD EPYC, Intel Xeon).", "RPBE single point on a slab in our DFT code, with a search for lower electronic states, 4 runs (202 to 235 atoms): 131 to 285 s each on 32 vCPUs (AMD EPYC, Intel Xeon).", "rev-vdW-DF2 relaxation of a slab in our DFT code, 4 runs (235 atoms): 469 to 2,150 s each on 32 vCPUs (AMD EPYC, Intel Xeon)."]}